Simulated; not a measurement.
{"material": "amorphous Ba₃₇Zr₃₂La₃₁ oxide", "family": "optical oxide films and glasses", "design": {"base": "La", "second": "Zr", "second_percent": 32, "third": "Ba", "third_percent": 37, "fourth": null, "fourth_percent": 0}, "nominal_atomic_percent": {"Ba": 14.95, "La": 12.53, "O": 59.6, "Zr": 12.93}, "method": "One cell of this glass, which learned potentials quenched from the melt and DFT then relaxed. One cell's values scatter about the glass's. Springs kept the hot anions from pairing. So fast a quench leaves more disorder than a real glass has, and the composition may really crystallise or unmix. VASP then calculated the cells in r²SCAN+rVV10 at one k-point, without spin. A learned potential proposes how the ions follow a strain or a field, and directions in which it slides are pinned. That can leave one cell's modulus a fifth too high. The moduli are Voigt's averages, an upper bound. Neighbours are counted within 1.32 times the cation's usual distance to its three nearest anions, and their means are over the cations. The mean bond length averages each kind of bond's median. The formation energy is from the elements' crystals and molecules, with no correction. The electrons' responses are plain r²SCAN's. The spectrum is of independent electrons on a finer mesh, with the empty bands raised by HSE06's shift. Tauc's line is fitted where α is 30,000 to 200,000 per cm, and no gap is given where it ends well below the cells' lowest transitions. The index is at 633 nm, from ε∞ in a finite field, with that spectrum's dispersion.", "check_against_measurements": {"summary": "Against measurements on dense films and bulk glasses of oxides and oxynitrides, this method's mean error, and its root-mean-square error in a change, were: density 1% low and 5% (45 cases); Young's modulus 18% low and 21% (29 cases); index 1% high and 3% (34 cases); dielectric constant κ 3% low and 37% (76 cases); Tauc gap 13% low and 23% (31 cases, and 1 with no value). Over amorphous materials of all sorts, they were 1% high and 2% for 50 bond lengths, and 1% high and 13% for 53 coordination numbers. No formation energy or thermal conductivity was compared.", "properties": {"density": {"bar": "met", "least_change_taken_as_resolved": "12%"}, "Young's modulus": {"bar": "missed, with an error in a change of 21% (23% among films), against a bar of 11% and 64% for predicting no change", "least_change_taken_as_resolved": "26%"}, "refractive index": {"bar": "missed, with an error in a change of 4.1% among films, against a bar of 3.5% and 19% for predicting no change", "least_change_taken_as_resolved": "7%"}, "dielectric constant κ": {"bar": "missed, with an error in a change of 37% (45% among films), against a bar of 15% and 90% for predicting no change", "least_change_taken_as_resolved": "57%"}, "Tauc gap": {"bar": "missed, with an error in a change of 23%, against a bar of 9% and 39% for predicting no change", "least_change_taken_as_resolved": "26%"}, "mean bond length": {"bar": "missed, with an error in a change of 2.7% among films, against a bar of 2% and 22% for predicting no change", "least_change_taken_as_resolved": "4%"}, "mean coordination number": {"bar": "missed, with an error in a change of 13% (15% among films), against a bar of 10% and 69% for predicting no change", "least_change_taken_as_resolved": "17%"}}}, "known_limit": "In the comparison with measurements, five of nine films with much La or Zr had a calculated κ of 1.6 to 1.8 times the measured one, though two of LaLuO₃ had a third too little. So a rise in κ that comes from adding either may not be real.", "atoms_in_the_cell": {"Ba": 15, "La": 12, "O": 59, "Zr": 13}, "density_g_per_cm3": 5.565, "youngs_modulus_gpa": 66.102, "mean_coordination": 6.25, "mean_bond_length_angstrom": 2.459, "formation_energy_ev_per_atom": -3.482, "static_dielectric_constant": 20.17, "refractive_index": 1.992, "tauc_gap_ev": 5.054, "bulk_modulus_gpa": 58.551, "shear_modulus_gpa": 25.194, "electronic_dielectric_constant": 3.844, "hse06_gap_between_levels_at_gamma_ev": 4.646, "failures": [], "structure_from_the_learned_potential": {"cubic_cell_side_angstrom": 12.072, "positions_angstrom": {"Ba": [[8.746, 2.689, 2.901], [1.016, 1.805, 2.122], [10.786, 4.972, 0.557], [3.778, 10.947, 6.043], [6.177, 0.225, 1.116], [10.393, 0.919, 10.913], [10.258, 6.92, 7.916], [9.055, 10.05, 6.12], [10.618, 7.594, 3.336], [11.881, 10.721, 8.436], [3.085, 8.885, 1.615], [5.029, 1.573, 8.316], [6.196, 7.685, 7.634], [7.995, 7.644, 11.927], [0.036, 8.808, 11.526]], "La": [[2.013, 5.506, 2.464], [9.642, 1.494, 7.087], [2.48, 5.119, 6.917], [11.357, 4.414, 5.071], [5.897, 5.374, 1.679], [6.569, 9.082, 3.572], [4.641, 3.174, 4.281], [7.598, 4.141, 7.976], [9.75, 10.632, 1.517], [1.708, 1.881, 9.561], [1.559, 5.694, 10.433], [0.929, 8.402, 5.703]], "O": [[1.302, 10.587, 0.895], [2.741, 1.426, 0.161], [9.294, 11.793, 8.611], [0.975, 0.525, 4.39], [11.13, 8.846, 6.746], [7.198, 7.066, 2.353], [6.51, 4.483, 3.797], [4.178, 6.693, 2.491], [2.286, 0.955, 7.397], [0.997, 4.273, 8.66], [11.739, 1.895, 8.221], [3.107, 7.455, 6.47], [0.32, 6.196, 6.146], [9.104, 3.116, 9.903], [6.455, 10.819, 5.367], [0.754, 12.015, 10.523], [6.665, 5.909, 9.459], [3.424, 3.512, 2.078], [5.83, 2.786, 0.557], [2.744, 9.551, 10.485], [11.325, 11.953, 6.336], [10.688, 0.723, 2.341], [4.419, 5.151, 11.818], [8.072, 4.715, 0.426], [7.889, 5.863, 6.534], [4.33, 10.774, 0.165], [8.443, 8.03, 4.629], [8.894, 0.429, 4.892], [7.328, 2.019, 6.733], [8.364, 1.584, 0.323], [9.408, 5.251, 3.896], [4.56, 9.526, 8.431], [7.629, 10.392, 1.985], [6.488, 1.544, 3.415], [1.404, 3.326, 5.709], [6.455, 11.728, 9.598], [5.841, 7.17, 5.008], [10.928, 2.179, 5.112], [10.68, 10.24, 3.73], [0.064, 4.258, 2.725], [1.775, 7.493, 3.666], [10.176, 8.301, 1.069], [11.943, 3.062, 10.992], [10.023, 4.078, 7.445], [4.776, 4.316, 7.76], [4.16, 9.215, 3.976], [3.51, 6.515, 9.188], [3.43, 5.148, 4.712], [11.033, 5.63, 10.127], [6.207, 3.272, 9.931], [1.026, 6.475, 0.503], [9.524, 10.387, 11.145], [4.857, 1.283, 5.614], [6.587, 9.364, 10.725], [0.948, 7.687, 9.319], [8.395, 8.956, 8.448], [3.303, 3.491, 10.251], [1.883, 9.728, 7.384], [3.652, 0.07, 9.93]], "Zr": [[2.734, 8.499, 8.719], [0.823, 1.491, 6.211], [11.116, 3.837, 9.204], [6.8, 0.697, 5.175], [4.896, 4.998, 9.686], [7.681, 6.104, 4.566], [2.422, 11.506, 11.593], [10.976, 0.094, 4.267], [8.122, 10.472, 9.677], [3.899, 7.214, 4.527], [3.949, 3.113, 0.13], [7.62, 3.138, 11.399], [4.933, 10.485, 10.202]]}}, "structure_relaxed_by_dft": {"cubic_cell_side_angstrom": 12.045, "positions_angstrom": {"Ba": [[8.734, 2.65, 2.916], [1.019, 1.824, 2.219], [10.731, 5.025, 0.601], [3.751, 10.915, 6.028], [6.251, 0.216, 1.039], [10.39, 0.914, 10.95], [10.221, 6.897, 7.883], [9.009, 10.004, 6.109], [10.707, 7.558, 3.388], [11.781, 10.628, 8.453], [3.082, 8.862, 1.587], [5.005, 1.549, 8.313], [6.213, 7.738, 7.587], [8.026, 7.623, 11.881], [0.035, 8.797, 11.504]], "La": [[2.021, 5.502, 2.457], [9.61, 1.475, 7.098], [2.464, 5.119, 6.887], [11.316, 4.398, 5.076], [5.87, 5.359, 1.632], [6.563, 9.089, 3.533], [4.639, 3.17, 4.279], [7.554, 4.162, 7.897], [9.803, 10.546, 1.533], [1.697, 1.843, 9.562], [1.524, 5.696, 10.416], [0.927, 8.421, 5.682]], "O": [[1.273, 10.563, 0.943], [2.65, 1.44, 0.182], [9.242, 11.777, 8.635], [0.995, 0.456, 4.435], [11.08, 8.812, 6.695], [7.175, 7.046, 2.349], [6.506, 4.479, 3.745], [4.187, 6.696, 2.477], [2.3, 0.967, 7.407], [0.983, 4.295, 8.637], [11.717, 1.892, 8.201], [3.112, 7.49, 6.453], [0.32, 6.21, 6.077], [9.104, 3.071, 9.838], [6.44, 10.769, 5.396], [0.734, 11.914, 10.508], [6.602, 5.921, 9.374], [3.448, 3.513, 2.075], [5.821, 2.775, 0.476], [2.773, 9.494, 10.501], [11.293, 11.897, 6.361], [10.686, 0.678, 2.36], [4.291, 5.129, 11.759], [8.009, 4.787, 0.325], [7.887, 5.889, 6.474], [4.309, 10.763, 0.224], [8.457, 8.035, 4.571], [8.875, 0.405, 4.897], [7.303, 2.037, 6.688], [8.398, 1.675, 0.349], [9.404, 5.246, 3.844], [4.543, 9.525, 8.414], [7.666, 10.358, 1.947], [6.462, 1.501, 3.391], [1.404, 3.302, 5.685], [6.43, 11.727, 9.725], [5.843, 7.197, 4.984], [10.922, 2.149, 5.104], [10.682, 10.177, 3.763], [0.061, 4.275, 2.725], [1.787, 7.493, 3.657], [10.208, 8.206, 1.099], [11.928, 3.068, 10.967], [10.013, 4.073, 7.408], [4.734, 4.318, 7.694], [4.158, 9.218, 3.949], [3.453, 6.477, 9.127], [3.422, 5.166, 4.683], [10.968, 5.625, 10.11], [6.227, 3.291, 9.832], [1.013, 6.461, 0.511], [9.499, 10.335, 11.151], [4.831, 1.256, 5.604], [6.545, 9.307, 10.712], [0.922, 7.704, 9.3], [8.414, 8.936, 8.469], [3.374, 3.385, 10.159], [1.851, 9.735, 7.398], [3.627, 0.073, 9.963]], "Zr": [[2.73, 8.485, 8.691], [0.816, 1.475, 6.232], [11.077, 3.828, 9.19], [6.774, 0.684, 5.166], [4.855, 4.984, 9.62], [7.674, 6.124, 4.483], [2.398, 11.494, 11.619], [10.962, 0.052, 4.293], [8.089, 10.455, 9.703], [3.902, 7.227, 4.511], [3.924, 3.084, 0.103], [7.615, 3.163, 11.321], [4.888, 10.438, 10.231]]}}, "run_times": ["melt and quench on the learned potential PET-MAD-S 1.6, 6 runs (99 to 104 atoms): 5,095 to 9,331 s each on 4 vCPUs (AMD EPYC, Intel Xeon).", "r²SCAN+rVV10 relaxation in VASP, 6 runs (99 to 104 atoms): 839 to 8,666 s each on 16 vCPUs (AMD EPYC, Intel Xeon).", "r²SCAN response to a field in VASP, 4 runs (99 to 104 atoms): 3,182 to 5,415 s each on 16 vCPUs (AMD EPYC).", "r²SCAN+rVV10 force constants in VASP, 4 runs (99 to 104 atoms): 870 to 1,651 s each on 16 vCPUs (AMD EPYC, Intel Xeon).", "r²SCAN+rVV10 elastic constants in VASP, 6 runs (99 to 104 atoms): 1,480 to 3,115 s each on 16 vCPUs (AMD EPYC, Intel Xeon).", "HSE06 levels in VASP, 4 runs (99 to 104 atoms): 374 to 704 s each on 16 vCPUs (AMD EPYC, Intel Xeon).", "r²SCAN optical spectrum in VASP, 4 runs (99 to 104 atoms): 1,336 to 2,542 s each on 16 vCPUs (AMD EPYC, Intel Xeon)."]}